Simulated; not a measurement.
{"formula": "TlTiVF6", "space_group": "C2/c", "property": "magnetic ground state among collinear orders", "method": {"name": "r²SCAN+U (U = 1.4 eV on Ti and 1 eV on V)", "program": "dft", "known_error": "On oxides and halides with a U in our tests, it told rightly whether a magnet has a net moment or is an antiferromagnet in 158 of 184, missed measured ordered moments by 0.3 μB on average, and gave an order to 10 of 11 that really have none."}, "notes": ["The moments are spins alone, and a site's is that within a sphere whose radius is about 0.4 of its atom's shortest bond.", "The values with spin–orbit coupling rest on a further run, with no atom moved and the spins started along c. All the others leave it out.", "The crystal's structure is within 0.1 Å of space group P-31c.", "In our tests on five chlorides and bromides, the gap in r²SCAN with a U was up to 1.5 eV too narrow. We have tested no fluoride, whose gap may be several eV too narrow.", "With a U, an order of the d orbitals can distort a crystal far more than it really does."], "caution": "Some of these results are doubtful; see the notes after them.", "structure": {"cell": {"a": 5.488, "b": 9.577, "c": 11.827, "beta": 90.19}, "sites": [["Tl", "4a", 0, 0, 0], ["Ti", "4e", 0, 0.3348, 0.25], ["V", "4e", 0, 0.6681, 0.25], ["F", "8f", 0.126, 0.4939, 0.1605], ["F", "8f", 0.1722, 0.1908, 0.1607], ["F", "8f", 0.1934, 0.184, 0.6579]], "relaxed_in": "r²SCAN+U (U = 1.4 eV on Ti and 1 eV on V)", "starting_structure": "a calculated one from the Alexandria database"}, "values": {"magnetic_order": "antiferromagnetic", "kind_of_order_is_decided_in_this_method": true, "net_moment_μB_per_formula_unit": 0.0, "site_moments_μB": {"Ti": [0.74, -0.74], "V": [2.28, -2.28]}, "with_spin_orbit": {"sizes_of_spin_moments_μB": {"Ti": 0.73, "V": 2.27}}, "without_it_on_the_same_k_points": {"sizes_of_spin_moments_μB": {"Ti": 0.74, "V": 2.28}}, "list_of_orders": [{"order": "the ground state's order (spins opposed in none of the Ti–V pairs at 3.18 Å, all at 3.20 Å and half at 5.90 Å)", "energy_meV_per_magnetic_atom": -1.5}, {"order": "spins opposed in none of the Ti–V pairs at 3.18 Å, all at 3.20 Å and all at 5.90 Å", "energy_meV_per_magnetic_atom": -1.5}, {"order": "spins opposed in none of the Ti–V pairs at 3.18 Å, all at 3.20 Å and none at 5.90 Å", "energy_meV_per_magnetic_atom": -1.5}, {"order": "spins opposed in half of the Ti–V pairs at 3.18 Å, all at 3.20 Å and half at 5.90 Å", "energy_meV_per_magnetic_atom": -0.3}, {"order": "parallel spins", "energy_meV_per_magnetic_atom": 0}, {"order": "spins opposed in all of the Ti–V pairs at 3.18 Å, all at 3.20 Å and none at 5.90 Å", "energy_meV_per_magnetic_atom": 0.9}, {"order": "Ti opposed to V (spins opposed in all of the Ti–V pairs at 3.18 Å, all at 3.20 Å and all at 5.90 Å)", "energy_meV_per_magnetic_atom": 1.0}]}, "ground_state": {"method": "r²SCAN+U", "program": "dft", "energy_above_hull_meV_per_atom": 55}, "notes_on_the_results": {"notes": ["By their coarse meshes of k-points, the list's energies can be several meV off.", "The crystal's relaxation began in space group P-31c with 18 atoms in the primitive cell, and didn't keep that symmetry.", "Spins are parallel out to 3.17 Å, and opposed in all of the Ti–V pairs at 3.19 Å.", "This is the lowest state found from 21 collinear starts. The list's distances and energies, per Ti or V atom, are from rougher runs with fewer k-points, on the structure relaxed from parallel spins. With the two compared states relaxed and with the full k-points, this state lies 1.6 meV per Ti or V atom below parallel spins. The list leaves out further states, from −0.3 up.", "The electrons with a U may settle in several states, and this is the lowest that a search found in this cell. The orbitals with a U have less symmetry than the starting structure, and the atoms were free to follow."]}}